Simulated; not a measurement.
{"what": "the Al 2p and O 1s XPS lines at a defect", "defect": "a vacancy of O", "place": "4.8 Å into the amorphous Al₂O₃ from interface 1, the Ga face, (0001), of Al₀.₂₅Ga₀.₇₅N under Al₂O₃", "stack": "Al₂O₃ on Al₀.₂₅Ga₀.₇₅N(0001)", "series": ["XPS lines: the O vacancy in a stack of Al₂O₃ on Al₀.₂₅Ga₀.₇₅N(0001), by its depth at interface 1, the Ga face, (0001), of Al₀.₂₅Ga₀.₇₅N under Al₂O₃"], "model": "The clean cell has 285 atoms and is 11.5 × 11.5 Å in the plane. It repeats 13 Å of Al₀.₂₅Ga₀.₇₅N and 11 Å of amorphous Al₂O₃, with no vacuum. The cell is a periodic stack of 13 Å of Al₀.₂₅Ga₀.₇₅N(0001), at GaN's r²SCAN lattice in the plane, and 11 Å of amorphous Al₂O₃, of about 3.2 g/cm³. The alloy's Al atoms lie at random, while its band edges are those of an ordered crystal. The channel's two faces have 12 N–Al, 10 Ga–O, 4 Al–O, 3 N–H and 1 Ga–H bonds. The film has just enough oxygen to close every shell. The learned potentials NEP89 and PET-MAD melted the film and cooled it over about 110 ps, with restraints that kept the faces' chosen bonds, the layers and a small dipole, and hindered its crystallising. It was chosen from several such quenches for a clean gap and a weak field in the channel, in r²SCAN, as Al₂O₃ on GaN(0001), whose elements were then changed. r²SCAN made and undid 24 defects in it, to let it settle, and relaxed its atoms and its period. A real interface has many local structures, and this is only one model. The disorder of so small a cell leaves a built-in field of about 0.6 V/nm in the film, in HSE06, which shifts its levels with depth. The Al₂O₃ has partly ordered, following the crystal, with its O in five planes, so it is no true glass, though its band edges are taken as the glass's.", "method": "XPS binding energies by ΔSCF in VASP 6.6.1, with plane waves to 420 eV and PAW potentials, in the screened hybrid HSE06, the meta-GGA r²SCAN and the GGA PBEsol, each self-consistent. A binding energy is the total energy with one core electron taken from one atom, less the ground state's, with the atoms held. The valence electrons relax about the hole. The hole is spherical and has no spin, and the other core electrons are frozen, so there are no multiplets, spin–orbit splittings, satellites or widths. The structures were relaxed beforehand in our DFT code's HSE06. The runs have the one k-point (¼, ¼, ¼). The electron leaves the cell, and the hole's periodic images are removed by this study's own solution of Komsa and Pasquarello's model, with the layers' calculated optical permittivities. That leaves a lone hole at its nearest interface, with the thick layer on each side going on for ever, and with any layer of under 8.5 Å between them as it is. No layer has free carriers. The defect has the lowest form that a search found near its site, from starts that were built by rule or proposed by learned potentials. It's named as it was built, and its bonds show what it became. Only a few of the added and near atoms have a hole. Most near ones were picked for a bond to an added atom or for the largest change of their potential in our DFT code, so they aren't typical. Each charge has the spin that a search for lower electronic states found in our DFT code, and keeps it with the hole. Of the charges that stayed at the defect, those given are up to three that HSE06 has lowest as the Fermi level crosses the gap of Al₀.₂₅Ga₀.₇₅N, with the one at its top, and the neutral one of a bare O vacancy. None under −4 was tried, and those over +4 only for some impurities and added protons. The defect's own images are removed by that model too, with static permittivities, and its cell is lined up with the clean stack at the far atoms. The PAW files are Al_GW, Ga_d, H, N and O. VASP's warning from BRMIX comes once, as a charged cell's run starts from neutral atoms' densities, and is harmless there. Where mixing didn't settle, a run went on by direct minimisation, and any error from FEXCP is that first try's.", "known_errors": "Against measurements, this study's HSE06 values (r²SCAN's at metals) were off on average by 0.32 eV (28.4%) in 55 shifts of atoms at interfaces or defects (with the right sign in 50 of the 51 of 0.3 eV or more), 0.33 eV (12.1%) in 16 shifts between layers (with the right sign in 16 of the 16 of 0.3 eV or more) and 0.42 eV (42% of a typical shift of 1 eV) in 38 lines counted from another element's or from a metal's Fermi level. Our marks are 25% with nine right signs in ten for each of the first two groups, and 0.5 eV for the third. By those, the first misses. Without GeO₂'s values, whose miss led us to change Ge's PAW file, the first group was 0.29 eV (26.6%) off, and the first misses. 49 more measured values have no calculated one. A measured peak's assignment to a bonding is itself often inferred, and some were measured on another shell, as Ga's and Ge's 3d. Of the shifts in the first two groups, O's 12 were 0.50 eV (32.1%) off. As a test of the frozen core, HSE06's shifts between gas molecules were set against all-electron ΔSCF in PySCF: Al 2p was, on average over 2 shifts, 0.15 eV (12%) off; O 1s was, on average over 15 shifts, 0.02 eV (1%) off. In r²SCAN, a cell of twice the area moved six shifts in three clean stacks by up to 0.04 eV (4% of a shift of 1 eV), and a 4 × 4 mesh of k-points by up to 0.01. A shift between two layers includes this model's interface dipole. Its error can only be judged from the band offsets, which have the functional's own error too. In our DFT code's HSE06 its barrier for holes from Al₀.₂₅Ga₀.₇₅N into amorphous Al₂O₃, at its (0001) face, is 0.77 eV (77%) under the median of 2 laboratories' measurements. Over this study's defects the size checks average 0.02, 0.03 and 0.07 eV at charges 0, ±1 and ±2 (about 9, 3 and 6% of the initial-state changes), though far-reaching forms have none. At ±3 and ±4, where few have one, the correction for the defect's images averages 0.4 eV (25%). No higher charge has one, so those are the least sure. ", "notes": ["With the defect in charge +2, 9 bonds beyond the defect's own atoms have formed or broken, so the changes include a rearrangement of the stack.", "With the defect in charge +1, O217 lies 1.3 Å from its own site in the clean stack.", "With the defect in charge 0, O217 lies 1.4 Å from its own site in the clean stack.", "An unpaired electron splits the lines of the atoms that it lies on, and the values are of the mean.", "No value is given where the hole pulls an empty level under the filled ones, and draws electrons into it, which sudden photoemission need not do. That is so in PBEsol for Al218 in charge +1."], "conventions": "A shift is positive where the binding energy is higher, and counts from a layer's mean line in the clean stack: Al 2p from that of the Al₀.₂₅Ga₀.₇₅N and O 1s from that of the amorphous Al₂O₃. A mean line is that of the layer's regular inner atoms, with their mean initial state and the mean screening of up to three of them. A shift's initial-state part is that of the core's Kohn–Sham level in the ground state, and its final-state part is the rest, which comes from how the hole is screened. Each binding energy is calculated as a difference from the same line in a gas, and put on an absolute scale by the measured Al 2p at 79.33 eV in Al(C₅H₇O₂)₃ (as given in Schaaf, Lawrence Berkeley Laboratory preprint LBL-4176, 1975, on an old scale that is probably about 0.2 eV low) and O 1s at 539.9 eV in H₂O (as given in Huang, J. Chem. Theory Comput., 20, 7990, 2024). A shift uses no measured value. The valence edge of Al₀.₂₅Ga₀.₇₅N is its bulk's, at the layer's middle in the clean stack, in each functional's own bands, and a crystal's includes spin–orbit coupling. Its distance from this cell's last filled level is our DFT code's, with r²SCAN's for PBEsol. A measurement from the Fermi level is higher by that level's height over the edge. An IAO charge is an atom's charge in our DFT code's intrinsic atomic orbitals, in HSE06, without the hole. Atoms keep their numbers in the clean stack. A depth counts from the plane that divides two layers, which an interface's own atoms can lie on either side of. Interface 1 is the Ga face, (0001), of Al₀.₂₅Ga₀.₇₅N under Al₂O₃. Interface 2 is the N face, (000-1), of Al₀.₂₅Ga₀.₇₅N under Al₂O₃. Added atoms follow the last. A change is an atom's binding energy with the defect, less its own in the clean stack. Places in Å count from the defect's centre, with z across the layers. A size check is what a cell of twice the area, relaxed again, would add to a line's initial-state part, going by the potential at that atom in our DFT code's HSE06. The values don't include it.", "mean_lines_of_the_clean_stack": [{"line": "Al 2p", "layer": "Al₀.₂₅Ga₀.₇₅N", "inner_atoms": 11, "of_which_a_hole_counts_in_the_mean": 1, "shift_eV": "the zero", "Al 2p binding energy from the valence edge of Al₀.₂₅Ga₀.₇₅N, eV": {"HSE06": 71.44, "r²SCAN": 71.99, "PBEsol": 72.3}, "standard_deviation_of_their_initial_state_shifts_in_PBEsol_eV": 0.08, "slope_of_the_layer's_initial_state_shifts_along_z_in_PBEsol_eV_per_nm": -0.04, "part of the line that is screening by the other layers, in the continuum model, eV": 0.04}, {"line": "Al 2p", "layer": "amorphous Al₂O₃", "inner_atoms": 27, "of_which_a_hole_counts_in_the_mean": 3, "shift_eV": {"HSE06": 1.28, "r²SCAN": 1.3, "PBEsol": 1.19}, "Al 2p binding energy from the valence edge of Al₀.₂₅Ga₀.₇₅N, eV": {"HSE06": 72.72, "r²SCAN": 73.29, "PBEsol": 73.49}, "standard_deviation_of_their_initial_state_shifts_in_PBEsol_eV": 0.39, "slope_of_the_layer's_initial_state_shifts_along_z_in_PBEsol_eV_per_nm": 0.51, "part of the line that is screening by the other layers, in the continuum model, eV": -0.08}, {"line": "O 1s", "layer": "amorphous Al₂O₃", "inner_atoms": 40, "of_which_a_hole_counts_in_the_mean": 3, "shift_eV": "the zero", "O 1s binding energy from the valence edge of Al₀.₂₅Ga₀.₇₅N, eV": {"HSE06": 528.96, "r²SCAN": 529.58, "PBEsol": 529.88}, "standard_deviation_of_their_initial_state_shifts_in_PBEsol_eV": 0.44, "slope_of_the_layer's_initial_state_shifts_along_z_in_PBEsol_eV_per_nm": 0.51, "part of the line that is screening by the other layers, in the continuum model, eV": -0.09}], "the_same_atoms_in_the_clean_stack": [{"atom": "Al218", "place": "4.6 Å into the amorphous Al₂O₃ from interface 1", "bonds_angstrom": {"O278": 1.725, "O207": 1.786, "O274": 1.794, "O175": 1.804}, "iao_charge": 1.36, "Al 2p shift, eV": {"HSE06": 1.24, "r²SCAN": 1.24, "PBEsol": 1.16}, "parts_of_PBEsol's_shift_eV": {"initial_state": 0.38, "final_state": 0.78}}, {"atom": "O181", "place": "3.5 Å into the amorphous Al₂O₃ from interface 1", "bonds_angstrom": {"Al196": 1.777, "Al252": 1.856, "Al209": 1.927}, "bond_angles_degrees": [100, 107, 132], "iao_charge": -0.89, "O 1s shift, eV": {"HSE06": -0.29, "r²SCAN": -0.3, "PBEsol": -0.29}, "parts_of_PBEsol's_shift_eV": {"initial_state": -0.21, "final_state": -0.08}}, {"atom": "O274", "place": "5.4 Å into the amorphous Al₂O₃ from interface 1", "bonds_angstrom": {"Al218": 1.794, "Al231": 1.83, "Al194": 1.922}, "bond_angles_degrees": [112, 123, 124], "iao_charge": -0.88, "O 1s shift, eV": {"HSE06": 0.38, "r²SCAN": 0.38, "PBEsol": 0.35}, "parts_of_PBEsol's_shift_eV": {"initial_state": 0.3, "final_state": 0.05}}, {"atom": "O217", "place": "4.9 Å into the amorphous Al₂O₃ from interface 1", "bonds_angstrom": {"Al174": 1.689, "Al209": 1.729}, "bond_angles_degrees": [120], "iao_charge": -0.96, "O 1s shift, eV": {"HSE06": -1.36, "r²SCAN": -1.34, "PBEsol": -1.3}, "parts_of_PBEsol's_shift_eV": {"initial_state": -1.24, "final_state": -0.06}}], "with_the_defect": [{"charge": "+2", "net_spin_moment_mu_B": 0, "place": "4.8 Å into the amorphous Al₂O₃ from interface 1", "new_bonds_angstrom": {"Al173–O243": 2.28, "Al174–O181": 1.85, "Al174–O238": 2.04, "Al178–O263": 1.86, "O180–Al283": 2.07, "O217–Al224": 1.87, "Al283–O284": 2.25}, "broken_bonds_angstrom": {"Al173–O263": 3.47, "O181–Al209": 2.53, "Al196–O234": 2.81, "Al224–O245": 2.97, "Al226–O260": 2.62}, "atoms_with_a_hole": [{"atom": "Al218", "which": "2.1 Å from the defect's centre", "place": "4.6 Å into the amorphous Al₂O₃ from interface 1", "bonds_angstrom": {"O278": 1.69, "O274": 1.716, "O175": 1.72}, "bond_angles_degrees": [112, 117, 127], "iao_charge": 1.46, "Al 2p shift, eV": {"HSE06": 3.13, "r²SCAN": 3.01, "PBEsol": 2.79}, "parts_of_PBEsol's_shift_eV": {"initial_state": 2.08, "final_state": 0.71}, "change_eV": {"HSE06": 1.89, "r²SCAN": 1.77, "PBEsol": 1.63}, "parts_of_PBEsol's_change_eV": {"initial_state": 1.71, "final_state": -0.08}}, {"atom": "O181", "which": "5.2 Å from the defect's centre", "place": "3.3 Å into the amorphous Al₂O₃ from interface 1", "bonds_angstrom": {"Al196": 1.822, "Al174": 1.847, "Al252": 1.948}, "bond_angles_degrees": [109, 122, 129], "iao_charge": -0.87, "O 1s shift, eV": {"HSE06": 0.95, "r²SCAN": 0.91, "PBEsol": 0.86}, "parts_of_PBEsol's_shift_eV": {"initial_state": 1.03, "final_state": -0.17}, "change_eV": {"HSE06": 1.24, "r²SCAN": 1.21, "PBEsol": 1.15}, "parts_of_PBEsol's_change_eV": {"initial_state": 1.23, "final_state": -0.08}}, {"atom": "O274", "which": "3.0 Å from the defect's centre", "place": "5.4 Å into the amorphous Al₂O₃ from interface 1", "bonds_angstrom": {"Al218": 1.716, "Al231": 1.778, "Al194": 1.929}, "bond_angles_degrees": [113, 120, 126], "iao_charge": -0.88, "O 1s shift, eV": {"HSE06": 1.74, "r²SCAN": 1.7, "PBEsol": 1.59}, "parts_of_PBEsol's_shift_eV": {"initial_state": 1.47, "final_state": 0.12}, "change_eV": {"HSE06": 1.36, "r²SCAN": 1.32, "PBEsol": 1.24}, "parts_of_PBEsol's_change_eV": {"initial_state": 1.17, "final_state": 0.07}}, {"atom": "O217", "which": "2.9 Å from the defect's centre", "place": "5.1 Å into the amorphous Al₂O₃ from interface 1", "bonds_angstrom": {"Al209": 1.712, "Al174": 1.845, "Al224": 1.87}, "bond_angles_degrees": [97, 103, 139], "iao_charge": -0.92, "O 1s shift, eV": {"HSE06": 0.14, "r²SCAN": 0.11, "PBEsol": 0.1}, "parts_of_PBEsol's_shift_eV": {"initial_state": -0.09, "final_state": 0.19}, "change_eV": {"HSE06": 1.5, "r²SCAN": 1.45, "PBEsol": 1.39}, "parts_of_PBEsol's_change_eV": {"initial_state": 1.15, "final_state": 0.24}}], "near_atoms_angstrom": {"Al218": [1.8, 1.09, -0.15], "O281": [-0.99, 1.63, 1.6], "O278": [1.66, 1.17, -1.84], "O215": [1.18, 0.66, 2.41], "O175": [2.78, -0.16, 0.49], "Al273": [-0.61, 0.26, 2.78], "O217": [-1.03, -2.68, 0.28], "Al178": [-2.08, 2.04, 0.19], "O274": [1.39, 2.59, 0.59], "O197": [-1.93, 1.78, -1.54], "O205": [-0.89, -1.49, 2.51], "O206": [-0.02, -2.24, -2.21], "Al224": [0.18, -2.82, 1.7], "Al241": [2.48, -0.53, 2.25], "O177": [2.7, -1.31, -1.85], "O170": [-3.42, 0.97, 0.68], "O169": [1.19, -3.45, 0.31], "Al174": [0.0, -3.56, -0.97], "O181": [-1.25, -4.83, -1.46]}, "PBEsol's initial-state changes of the near atoms' lines, with no hole, eV": {"Al218 2p": 1.71, "O281 1s": 0.58, "O278 1s": 1.33, "O215 1s": 0.69, "O175 1s": 0.98, "Al273 2p": 0.25, "O217 1s": 1.15, "Al178 2p": 0.44, "O274 1s": 1.17, "O197 1s": 0.74, "O205 1s": 0.35, "O206 1s": 0.48, "Al224 2p": 0.4, "Al241 2p": 0.54, "O177 1s": 0.48, "O170 1s": 0.46, "O169 1s": -0.56, "Al174 2p": 0.88}}, {"charge": "+1", "net_spin_moment_mu_B": 1, "hirshfeld_spins_in_dft's_HSE06": {"Al174": 0.26, "O217": 0.11, "Al218": 0.3}, "place": "4.8 Å into the amorphous Al₂O₃ from interface 1", "new_bonds_angstrom": {"Al178–O217": 1.73, "Al209–O261": 1.93}, "broken_bonds_angstrom": {"Al196–O234": 2.81, "Al209–O217": 3.5}, "atoms_with_a_hole": [{"atom": "Al218", "which": "1.9 Å from the defect's centre", "place": "4.6 Å into the amorphous Al₂O₃ from interface 1", "bonds_angstrom": {"O278": 1.728, "O274": 1.785, "O175": 1.794}, "bond_angles_degrees": [105, 113, 118], "iao_charge": 1.14, "Al 2p shift, eV": {"HSE06": 1.38, "r²SCAN": 1.31}, "change_eV": {"HSE06": 0.14, "r²SCAN": 0.07}, "size_check_eV": 0.02}, {"atom": "O181", "which": "5.3 Å from the defect's centre", "place": "3.4 Å into the amorphous Al₂O₃ from interface 1", "bonds_angstrom": {"Al196": 1.752, "Al209": 1.842, "Al252": 1.894}, "bond_angles_degrees": [97, 113, 134], "iao_charge": -0.89, "O 1s shift, eV": {"HSE06": 0.31, "r²SCAN": 0.29, "PBEsol": 0.25}, "parts_of_PBEsol's_shift_eV": {"initial_state": 0.23, "final_state": 0.02}, "change_eV": {"HSE06": 0.6, "r²SCAN": 0.59, "PBEsol": 0.55}, "parts_of_PBEsol's_change_eV": {"initial_state": 0.44, "final_state": 0.11}, "size_check_eV": 0.06}, {"atom": "O274", "which": "3.0 Å from the defect's centre", "place": "5.3 Å into the amorphous Al₂O₃ from interface 1", "bonds_angstrom": {"Al218": 1.785, "Al231": 1.83, "Al194": 1.925}, "bond_angles_degrees": [110, 124, 125], "iao_charge": -0.87, "O 1s shift, eV": {"HSE06": 0.62, "r²SCAN": 0.6, "PBEsol": 0.55}, "parts_of_PBEsol's_shift_eV": {"initial_state": 0.61, "final_state": -0.06}, "change_eV": {"HSE06": 0.24, "r²SCAN": 0.23, "PBEsol": 0.2}, "parts_of_PBEsol's_change_eV": {"initial_state": 0.32, "final_state": -0.12}, "size_check_eV": 0.03}, {"atom": "O217", "which": "1.5 Å from the defect's centre", "place": "4.9 Å into the amorphous Al₂O₃ from interface 1", "bonds_angstrom": {"Al174": 1.7, "Al178": 1.728}, "bond_angles_degrees": [133], "iao_charge": -0.92, "O 1s shift, eV": {"HSE06": -0.64, "r²SCAN": -0.64, "PBEsol": -0.64}, "parts_of_PBEsol's_shift_eV": {"initial_state": -0.27, "final_state": -0.37}, "change_eV": {"HSE06": 0.72, "r²SCAN": 0.7, "PBEsol": 0.66}, "parts_of_PBEsol's_change_eV": {"initial_state": 0.97, "final_state": -0.31}, "size_check_eV": -0.02}], "near_atoms_angstrom": {"O217": [-1.34, -0.7, 0.08], "Al174": [0.07, -1.52, -0.38], "Al218": [1.59, 0.95, -0.15], "Al178": [-1.82, 0.96, 0.03], "O281": [-1.01, 1.66, 1.52], "O215": [1.16, 0.61, 2.43], "Al273": [-0.64, 0.24, 2.71], "O278": [1.74, 1.21, -1.85], "O206": [-0.04, -1.91, -2.11], "O175": [2.83, -0.16, 0.51], "O197": [-1.82, 1.56, -1.62], "O274": [1.47, 2.58, 0.56], "O169": [0.62, -2.96, 0.5], "O205": [-0.93, -1.59, 2.62], "Al241": [2.52, -0.53, 2.22], "O177": [2.63, -1.34, -1.81], "O170": [-3.49, 0.87, 0.6], "O181": [-1.86, -4.78, -1.42]}, "PBEsol's initial-state changes of the near atoms' lines, with no hole, eV": {"O217 1s": 0.97, "Al174 2p": 0.87, "Al218 2p": 0.58, "Al178 2p": -0.51, "O281 1s": 0.35, "O215 1s": 0.44, "Al273 2p": 0.39, "O278 1s": 0.5, "O206 1s": 0.41, "O175 1s": 0.28, "O197 1s": 0.22, "O274 1s": 0.32, "O169 1s": 0.53, "O205 1s": 0.29, "Al241 2p": 0.33, "O177 1s": 0.47, "O170 1s": 0.04}}, {"charge": "0", "net_spin_moment_mu_B": 0, "place": "4.8 Å into the amorphous Al₂O₃ from interface 1", "new_bonds_angstrom": {"Al174–Al218": 2.66, "Al178–O217": 1.8, "Al209–O261": 1.97, "O217–Al276": 2.02}, "broken_bonds_angstrom": {"Al209–O217": 3.2}, "atoms_with_a_hole": [{"atom": "Al218", "which": "1.7 Å from the defect's centre", "place": "4.6 Å into the amorphous Al₂O₃ from interface 1", "bonds_angstrom": {"O278": 1.755, "O175": 1.847, "O274": 1.851, "Al174": 2.664}, "iao_charge": 0.95, "Al 2p shift, eV": {"HSE06": 0.23, "r²SCAN": 0.19, "PBEsol": 0.25}, "parts_of_PBEsol's_shift_eV": {"initial_state": 0.05, "final_state": 0.2}, "change_eV": {"HSE06": -1.01, "r²SCAN": -1.05, "PBEsol": -0.91}, "parts_of_PBEsol's_change_eV": {"initial_state": -0.32, "final_state": -0.59}, "size_check_eV": -0.06}, {"atom": "O181", "which": "5.3 Å from the defect's centre", "place": "3.4 Å into the amorphous Al₂O₃ from interface 1", "bonds_angstrom": {"Al196": 1.778, "Al209": 1.837, "Al252": 1.861}, "bond_angles_degrees": [97, 103, 141], "iao_charge": -0.89, "O 1s shift, eV": {"HSE06": -0.12, "r²SCAN": -0.13, "PBEsol": -0.14}, "parts_of_PBEsol's_shift_eV": {"initial_state": -0.15, "final_state": 0.01}, "change_eV": {"HSE06": 0.17, "r²SCAN": 0.16, "PBEsol": 0.16}, "parts_of_PBEsol's_change_eV": {"initial_state": 0.06, "final_state": 0.1}, "size_check_eV": 0.03}, {"atom": "O274", "which": "3.0 Å from the defect's centre", "place": "5.3 Å into the amorphous Al₂O₃ from interface 1", "bonds_angstrom": {"Al231": 1.838, "Al218": 1.851, "Al194": 1.904}, "bond_angles_degrees": [110, 123, 127], "iao_charge": -0.87, "O 1s shift, eV": {"HSE06": 0.03, "r²SCAN": 0.03, "PBEsol": 0.01}, "parts_of_PBEsol's_shift_eV": {"initial_state": 0.12, "final_state": -0.11}, "change_eV": {"HSE06": -0.35, "r²SCAN": -0.35, "PBEsol": -0.33}, "parts_of_PBEsol's_change_eV": {"initial_state": -0.17, "final_state": -0.16}, "size_check_eV": -0.01}, {"atom": "O217", "which": "2.0 Å from the defect's centre", "place": "4.1 Å into the amorphous Al₂O₃ from interface 1", "bonds_angstrom": {"Al174": 1.793, "Al178": 1.8, "Al276": 2.021}, "bond_angles_degrees": [94, 106, 128], "iao_charge": -0.92, "O 1s shift, eV": {"HSE06": -0.68, "r²SCAN": -0.69, "PBEsol": -0.64}, "parts_of_PBEsol's_shift_eV": {"initial_state": -0.34, "final_state": -0.3}, "change_eV": {"HSE06": 0.68, "r²SCAN": 0.65, "PBEsol": 0.65}, "parts_of_PBEsol's_change_eV": {"initial_state": 0.89, "final_state": -0.24}, "size_check_eV": -0.02}], "near_atoms_angstrom": {"Al174": [0.05, -1.42, -0.39], "Al218": [1.45, 0.83, -0.18], "Al178": [-1.71, 0.81, -0.11], "O217": [-1.63, -0.89, -0.7], "O281": [-1.02, 1.55, 1.48], "Al273": [-0.62, 0.24, 2.74], "O278": [1.77, 1.21, -1.86], "O215": [1.18, 0.61, 2.51], "O206": [0.07, -2.02, -2.08], "O175": [2.87, -0.14, 0.5], "O197": [-1.78, 1.63, -1.66], "O274": [1.43, 2.54, 0.55], "O169": [0.57, -2.94, 0.52], "O205": [-0.97, -1.56, 2.47], "Al241": [2.52, -0.53, 2.18], "Al276": [-1.63, -1.56, -2.6], "O170": [-3.36, 0.73, 0.57], "O181": [-1.83, -4.81, -1.36]}, "PBEsol's initial-state changes of the near atoms' lines, with no hole, eV": {"Al174 2p": 0.15, "Al218 2p": -0.32, "Al178 2p": -0.45, "O217 1s": 0.89, "O281 1s": 0.14, "Al273 2p": 0.1, "O278 1s": -0.1, "O215 1s": 0.04, "O206 1s": -0.57, "O175 1s": -0.32, "O197 1s": -0.27, "O274 1s": -0.17, "O169 1s": 0.11, "O205 1s": 0.41, "Al241 2p": -0.01, "Al276 2p": -0.09, "O170 1s": -0.25}}], "agreement_of_the_functionals_on_the_changes": {"margin": 0.1, "all methods": {"on_each_atom's_sign": {"agree": 11, "disagree": 0, "too_close_to_tell": 1}, "on_each_pair's_order": {"agree": 60, "disagree": 0, "too_close_to_tell": 6}}, "r²SCAN against HSE06": {"on_each_atom's_sign": {"agree": 11, "disagree": 0, "too_close_to_tell": 1}, "on_each_pair's_order": {"agree": 61, "disagree": 0, "too_close_to_tell": 5}, "mean_difference": -0.0358, "mean_absolute_difference_as_percent_of_the_mean_size": 4.3, "mean_absolute_difference_in_changes_between_atoms_as_percent_of_their_mean_size": 3.7}, "PBEsol against HSE06": {"on_each_atom's_sign": {"agree": 11, "disagree": 0}, "on_each_pair's_order": {"agree": 51, "disagree": 0, "too_close_to_tell": 4}, "mean_difference": -0.0591, "mean_absolute_difference_as_percent_of_the_mean_size": 9.1, "mean_absolute_difference_in_changes_between_atoms_as_percent_of_their_mean_size": 10.1}}, "median minutes for one hole on 32 CPUs, with each functional starting from the last one's orbitals": {"PBEsol": 5.6, "r²SCAN": 5.6, "HSE06": 43.2}, "run_times": ["single points of the ground state in VASP, in PBEsol, then r²SCAN, then HSE06, 4 runs (284 to 285 atoms): 2,915 to 7,101 s each on 32 vCPUs (AMD EPYC).", "single points with a core hole in VASP, in PBEsol, then r²SCAN, then HSE06, 22 runs (284 to 285 atoms): 2,008 to 20,908 s each on 32 vCPUs (AMD EPYC, Intel Xeon).", "single points with a core hole in VASP, in PBEsol, then r²SCAN (284 atoms): 1,216 s on 32 vCPUs (AMD EPYC)."]}